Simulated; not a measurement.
{"title": "A matched pair for the selective deposition of Ru: Ru(EtCp)(NC₄H₄), with no inhibitor, on oxidised Mo and on SiO₂", "precursor": "Ru(EtCp)(NC₄H₄) [(ethylcyclopentadienyl)(pyrrolyl)ruthenium]", "co-reactant": "H₂ [hydrogen]", "series": ["Selective deposition: Ru(EtCp)(NC₄H₄) [(ethylcyclopentadienyl)(pyrrolyl)ruthenium], with no inhibitor, on two surfaces. The first is each member in turn, and the second is amorphous SiO₂ with 4.1 OH per nm²", "Selective deposition: each precursor, with no inhibitor, on two surfaces. The first is amorphous MoO₃ with 4.1 OH per nm² (a model of molybdenum's native oxide), and the second is amorphous SiO₂ with 4.1 OH per nm²"], "method": "Plane-wave PAW DFT, on periodic slabs. Learned potentials quenched any glass and proposed the poses and paths, and r²SCAN+rVV10 refined the lowest, so it gives the structures, bond lengths and charges. The other functionals' energies are single points on those structures, with hybrids only where the slab has a gap. A lower pose or path may exist, and only a few sorts of first reaction were searched.", "known_errors": "Such calculations failed our test of whether they predict a measured selectivity. A kinetic rule, which we fixed beforehand, turned their energies into a call of growth on one surface, on the other, or with no selectivity. It was right for 22 of 50 published cases (44%), where always saying “no selectivity” is right for 25. Of the 25 selective cases it got 6 and had 3 backwards, and it called 9 of the other 25 selective. Where all the functionals agreed it was right for 19 of 38. On 24 further cases it got 11, as does that same guess. This tests the slabs, the energies and that rule together, and says nothing of any one energy's accuracy. The simpler comparisons of rates that are given here weren't tested themselves, and neither they nor the methods' agreement should be read as a forecast of whether or where a film grows. Each surface is one small, ideal patch, which is taken to stay as it is. A rate is that of the most reactive site that was found, however scarce, so a face with few such sites can seem as reactive as one with many. Steps, grain boundaries, dirt, later reactions, the precursor's decomposition in the gas and the growth of nuclei are left out, so a ratio of first steps' rates isn't a film's selectivity. This method's transition states missed our check against measurements: r²SCAN+rVV10 put 18 of 19, mostly of small molecules on silicon and metals, lower against the gas than experiments do, and was off by 0.38 eV on average (76% of their mean size, or 3.7 decades in a rate at 250 °C), and rev-vdW-DF2 by 0.30 eV (59%). A second check judged r²SCAN+rVV10's mean errors by pass marks that we fixed beforehand. Its measurements are mostly of small molecules, and its desorptions mostly of weakly bound ones, near 200 K. The 55 free-energy barriers to desorption from metals were 22% off, mostly too high, which passes, but is no better than guessing one value for all (rev-vdW-DF2 was 30% off, mostly too low, and misses). Without Au and Ag r²SCAN+rVV10's error is 32%, which would miss. The 31 on bare oxides and graphite were 18% off, which passes (rev-vdW-DF2 was 29% off, and misses). The 20 prefactors of desorption were 1.5 decades off, mostly too high, which only just passes, but is no better than guessing one value for all. The 16 free-energy barriers to a first reaction on metals were 26% off, mostly too low, which misses (rev-vdW-DF2 was 26% off, mostly too low, and misses). The 14 free-energy barriers to a layer's decomposition on metals were 51% off, mostly too high, which misses, and is no better than guessing one value for all (rev-vdW-DF2 was 50% off, and misses). The worst was four times too high, in a perfect layer that left its fragments no free site, and 3 more layers gave no value. The 10 chances that a precursor reacts at a collision were 4.2 decades off, too high in 8, which misses, and is no better than guessing one value for all (rev-vdW-DF2 was 4.0 decades off, too high in 8, and misses). About half of those references are our estimates from the dose that saturates a face, whereas the calculation is for its best site. The 12 chances that H₂ or CH₄ reacts at a collision with a metal were 1.6 decades off, too high in 12, which passes (rev-vdW-DF2 was 1.0 decades off, too high in 10, and passes). The 43 full layers' densities were 27% off, which misses. On metals the outcome was right for 42 of 43 molecules that react on heating, and 18 of 27 that leave whole, which misses. Another 5 of its slowest cases hadn't ended. No rate was checked for a precursor of Mo, Ru or Hf, on a native oxide, or for any precursor on a layer. The SiO₂ slab isn't in its lowest form. The values here count from the slab as it was prepared, unless they say otherwise.", "definitions": "Energies are electronic ones, in eV, with no zero-point term. A binding energy, a top and a reaction energy count from the surface and the molecule apart, and are negative where they lie lower. A reaction's top is its highest saddle, or what stands in for one, and its products may lie higher still. Its barrier is that top above the whole molecule's bound state, as it's given. No barrier was searched between that state and the gas or a path's start, so the desorption barrier is taken as the binding's size. A reaction's values are those of the site where its path was followed, and its product may lie lower at another. A table of the fastest reaction's rates takes each method's own fastest at each temperature. A star marks what is bound to the surface, and ·H a molecule or ligand that has taken up a hydrogen.", "rates": {"about": "Rates are by transition-state theory, from each named method's energies on r²SCAN+rVV10's structures, with a value for each temperature. The spread is the range of the methods' logarithms. rev-vdW-DF2 and optB88-vdW are close kin, so their agreement shows little. Gases are ideal, with their translation, rigid rotation, symmetry number and spin. Calculated vibrations are r²SCAN+rVV10's harmonic ones, of the whole molecule and of the surface's light atoms that it engages. A small imaginary one counts as real, and any under 50 cm⁻¹ is raised to that. Estimated vibrations come from a rule of ours, which turns a gas's rigid motions into soft vibrations and is fitted to calculated ones, so their prefactors are only typical ones. On 919 calculated states, most of them outside that fit, it misses the free energy's thermal part by 12% on average (about 13-fold in a rate at 280 °C), and by far more with bulky ligands, so it's shifted to match a like calculated state where there is one. Where H₂ meets a precursor's fragment, the estimate for a top or an added product is instead the median of the like calculated ones, which misses those by 7% on average. Every site is taken to cover 0.2 nm², to match the calculated one, to ignore its neighbours and to trap each molecule that strikes it while it's empty. Desorption follows from that by detailed balance. “At once” marks a constant over kT/h, about 10¹³ s⁻¹, where this theory fails and no spread is given. A reaction's rate is how fast an unreacted site is converted for good, if that were its only reaction. A product can fall back until its by-product leaves, or until a further step uses it up, which is assumed to take a second. Only the time that a site spends unreacted is counted, so a rate can exceed that step's. A reaction with no barrier, whose product lies below the bound molecule, is taken straight from the gas, with no wait as that molecule, so its rate is an upper limit. The rate includes the wait for a molecule, so it can't exceed the collisions, and methods that all reach that limit may still differ on the barrier. Tunnelling, other conformers and a weakly bound molecule's free gliding are left out, so the spread isn't the whole error. These are single steps on an ideal face, and not rates of growth.", "celsius": [150, 250, 350], "pressures_Pa": {"precursor": 10, "co-reactant": 100}}, "surfaces": {"oxidised Mo": {"is": "amorphous MoO₃ with 4.1 OH per nm² (a model of molybdenum's native oxide)", "note": "This is one patch of 1.5 nm² of one glass, whose sites differ from each other and from other patches'. It has a hollow about 5 Å deep. All of its Mo is Mo(VI), where a real native oxide has lower oxides and the metal beneath it, which can take or give electrons.", "slab's_band_edges_from_the_vacuum_eV": {"r²SCAN+rVV10": {"highest_filled": -8.36, "lowest_empty": -6.07}, "HSE06-D3(BJ)": {"highest_filled": -9.15, "lowest_empty": -5.84}}}, "SiO₂": {"is": "amorphous SiO₂ with 4.1 OH per nm²", "note": "This is one patch of 1.5 nm² of one glass, whose sites differ from each other and from other patches'. It has strained small rings, and hollows about 5 Å deep.", "slab's_band_edges_from_the_vacuum_eV": {"r²SCAN+rVV10": {"highest_filled": -8.15, "lowest_empty": -1.93}, "HSE06-D3(BJ)": {"highest_filled": -9.09, "lowest_empty": -1.75}}}}, "precursor_on_the_clean_surfaces": {"oxidised Mo": {"cell": "1.46 nm², 105 atoms before the gas, 1×1 k-points and 540 eV", "doubts": ["Some of these results are doubtful; see the notes after them."], "whole_molecule": {"held_by": "2 hydrogen bonds between its N and the face's H", "shortest_distances_Å": {"its N to the face's H": 1.62}, "bader_charge_of_the_bound_molecule_e": 0.17, "binding_energy_eV": {"r²SCAN+rVV10": -1.43, "rev-vdW-DF2": -1.31, "optB88-vdW": -1.54, "HSE06-D3(BJ)": -1.34, "spread": "0.23 eV (16%)"}, "vibrations": "calculated", "desorption": {"log10_prefactor_per_second_at_250_C": 18.2, "log10_rate_constant_per_second": {"r²SCAN+rVV10": [2.3, 5.4, 7.4], "rev-vdW-DF2": [3.7, 6.5, 8.4], "optB88-vdW": [1.0, 4.3, 6.5], "HSE06-D3(BJ)": [3.4, 6.2, 8.2], "spread": [2.7, 2.2, 1.9]}}}, "fastest_reaction_by_r²SCAN+rVV10_at_250_C": {"equation": "O–H* + Ru(EtCp)(NC₄H₄) → O–Ru(EtCp)* + pyrrole", "doubts": ["Some of these results are doubtful; see the notes after them."], "sort": "exchange of its NC₄H₄ with the face's O–H", "lengths_at_its_top_Å": {"O–H, parting": 1.13, "H–N, forming": 1.37, "Ru–O, forming": 1.94}, "reaction_energy_with_the_by_product_in_the_gas_eV": {"r²SCAN+rVV10": -0.79, "rev-vdW-DF2": -0.43, "optB88-vdW": -0.72, "HSE06-D3(BJ)": -0.76, "spread": "0.36 eV (46%)"}, "vibrations": "calculated and estimated", "log10_prefactor_per_second_at_250_C": 12.7, "notes_on_the_results": {"doubts": ["A constrained structure stands in for its transition state, so its rate is rough."]}}, "other_reactions": [{"equation": "Ru(EtCp)(NC₄H₄) → RuC₁₁H₁₃N(H)*, with what it took from the face in brackets", "doubts": ["Some of these results are doubtful; see the notes after them."], "r²SCAN+rVV10": {"reaction_energy_eV": -1.8}, "notes_on_the_results": {"doubts": ["No barrier was found.", "At 250 °C its product mostly falls back.", "Its path starts from a shallow minimum 0.55 eV above the bound molecule in r²SCAN+rVV10, so a molecule that has settled needs at least that much."]}}, {"equation": "O–H* + Ru(EtCp)(NC₄H₄) → O–Ru(NC₄H₄)* + EtCpH", "r²SCAN+rVV10": {"reaction_energy_with_the_by_product_in_the_gas_eV": 0.68}}, {"equation": "Ru(EtCp)(NC₄H₄) → C₁₁H₁₂NRu* + H*, by C–H scission", "doubts": ["Some of these results are doubtful; see the notes after them."], "r²SCAN+rVV10": {"reaction_energy_eV": -0.99}, "notes_on_the_results": {"doubts": ["Its top is a constrained structure, and no saddle."]}}], "notes_on_the_results": {"doubts": ["D3's coefficients for Mo switch near these structures, by a step of about 0.18 eV for each such atom, so HSE06-D3(BJ)'s values are less sure."]}}, "SiO₂": {"cell": "1.45 nm², 101 atoms before the gas, 1×1 k-points and 540 eV", "whole_molecule": {"held_by": "2 hydrogen bonds between its N and the face's H", "shortest_distances_Å": {"its N to the face's H": 1.61}, "bader_charge_of_the_bound_molecule_e": 0.1, "binding_energy_eV": {"r²SCAN+rVV10": -1.49, "rev-vdW-DF2": -1.44, "optB88-vdW": -1.76, "HSE06-D3(BJ)": -1.63, "ωB97M-V": -1.49, "spread": "0.32 eV (21%)"}, "vibrations": "calculated", "desorption": {"log10_prefactor_per_second_at_250_C": 18.8, "log10_rate_constant_per_second": {"r²SCAN+rVV10": [2.0, 5.2, 7.4], "rev-vdW-DF2": [2.6, 5.7, 7.8], "optB88-vdW": [-1.1, 2.7, 5.3], "HSE06-D3(BJ)": [0.4, 3.9, 6.3], "ωB97M-V": [2.0, 5.3, 7.4], "spread": [3.7, 3.0, 2.5]}}}, "fastest_reaction_by_r²SCAN+rVV10_at_250_C": {"equation": "O–H* + Ru(EtCp)(NC₄H₄) → O–Ru(EtCp)* + pyrrole", "doubts": ["Its rate, and any one energy for its whole equation, let the by-product leave as the product takes its settled form, which has more bonds to the face. No barrier to that was searched for, so the rate is an upper limit."], "sort": "exchange of its NC₄H₄ with the face's O–H", "lengths_at_its_top_Å": {"O–H, parting": 1.65, "H–N, forming": 1.05, "Ru–O, forming": 2.64}, "reaction_energy_with_the_by_product_in_the_gas_eV": {"r²SCAN+rVV10": 0.42, "rev-vdW-DF2": 0.45, "optB88-vdW": 0.11, "HSE06-D3(BJ)": 0.37, "ωB97M-V": 0.42, "spread": "0.34 eV (81%)"}, "vibrations": "calculated", "log10_prefactor_per_second_at_250_C": 12.6, "notes_on_the_results": {"doubts": ["A path with a saddle 0.73 eV lower was passed over, for its poorer product or its other stages."]}}, "other_reactions": [{"equation": "O–H* + Ru(EtCp)(NC₄H₄) → O–Ru(NC₄H₄)* + EtCpH", "doubts": ["Its rate, and any one energy for its whole equation, let the by-product leave as the product takes its settled form, which has more bonds to the face. No barrier to that was searched for, so the rate is an upper limit.", "Some of these results are doubtful; see the notes after them."], "r²SCAN+rVV10": {"reaction_energy_with_the_by_product_in_the_gas_eV": 1.74}, "notes_on_the_results": {"doubts": ["Another proposed path, which might be lower, came to nothing in DFT."]}}]}}, "co_reactant_on_the_clean_surface": {"oxidised Mo": {"cell": "1.46 nm², 105 atoms before the gas, 1×1 k-points and 540 eV", "doubts": ["Some of these results are doubtful; see the notes after them."], "whole_molecule": {"held_by": "no bond or hydrogen bond, going by distances", "shortest_distances_Å": {"its H to the face's H": 2.06}, "bader_charge_of_the_bound_molecule_e": 0.01, "binding_energy_eV": {"r²SCAN+rVV10": -0.12, "rev-vdW-DF2": -0.12, "optB88-vdW": -0.14, "HSE06-D3(BJ)": -0.16, "ωB97M-V": -0.12, "spread": "0.04 eV (33%)"}, "vibrations": "calculated", "desorption": {"log10_rate_constant_per_second": {"r²SCAN+rVV10": ["at once", "at once", "at once"], "rev-vdW-DF2": ["at once", "at once", "at once"], "optB88-vdW": [12.8, 12.9, 13.0], "HSE06-D3(BJ)": [12.6, 12.7, 12.8], "ωB97M-V": ["at once", "at once", 13.1]}}}, "fastest_reaction_by_r²SCAN+rVV10_at_250_C": {"equation": "OH* + H₂ → H* + H₂O", "doubts": ["Its top is the highest structure on the lowest way through all that DFT's search calculated, and may be no true saddle.", "Some of these results are doubtful; see the notes after them."], "sort": "condensation of its H–H with the face's O–H group", "lengths_at_its_top_Å": {"H–H, parting": 1.04, "H–O, forming": 1.22, "Mo–H, forming": 2.0}, "barrier_eV": {"r²SCAN+rVV10": 1.15, "rev-vdW-DF2": 1.14, "optB88-vdW": 1.17, "HSE06-D3(BJ)": 1.1, "ωB97M-V": 1.41, "spread": "0.31 eV (27%)"}, "top_eV": {"r²SCAN+rVV10": 1.03, "rev-vdW-DF2": 1.02, "optB88-vdW": 1.03, "HSE06-D3(BJ)": 0.94, "ωB97M-V": 1.29, "spread": "0.35 eV (34%)"}, "reaction_energy_with_the_by_product_in_the_gas_eV": {"r²SCAN+rVV10": 1.98, "rev-vdW-DF2": 1.87, "optB88-vdW": 1.92, "HSE06-D3(BJ)": 1.58, "ωB97M-V": 1.69, "spread": "0.40 eV (20%)"}, "desorption_barrier_of_the_by_product_eV": {"r²SCAN+rVV10": 1.81, "rev-vdW-DF2": 1.64, "optB88-vdW": 1.67, "HSE06-D3(BJ)": 1.67, "ωB97M-V": 1.6, "spread": "0.21 eV (12%)"}, "vibrations": "calculated", "log10_prefactor_per_second_at_250_C": 10.7, "notes_on_the_results": {"doubts": ["An approximate top stands in for its transition state, so its rate is rough."]}}, "log10_rate_of_the_fastest_reaction_per_site_per_second": {"rev-vdW-DF2": [-14.7, -11.6, -8.6], "optB88-vdW": [-15.0, -12.1, -9.0], "HSE06-D3(BJ)": [-11.1, -8.8, -6.3], "ωB97M-V": [-13.1, -10.0, -7.5]}, "other_reactions": [{"equation": "H₂ → H* + H*", "doubts": ["Some of these results are doubtful; see the notes after them."], "r²SCAN+rVV10": {"top_eV": 1.52, "reaction_energy_eV": 1.02}, "notes_on_the_results": {"doubts": ["At 250 °C its product mostly falls back.", "Its reaction energy is that of a lower form of the product, to which no way was calculated."]}}], "notes_on_the_results": {"doubts": ["D3's coefficients for Mo switch near these structures, by a step of about 0.18 eV for each such atom, so HSE06-D3(BJ)'s values are less sure."]}}}, "co_reactant_on_what_the_precursor_leaves_at_250_C": {"oxidised Mo": {"the_fragment": "It's the product of O–H* + Ru(EtCp)(NC₄H₄) → O–Ru(EtCp)* + pyrrole. The fragment is taken as given. By r²SCAN+rVV10 at 250 °C and 10 Pa it forms at 10^4.1 s⁻¹ for each site. That first reaction has doubts of its own. An atom that is called the face's may be the fragment's.", "cell": "1.46 nm², 121 atoms before the gas, 1×1 k-points and 540 eV", "doubts": ["Some of these results are doubtful; see the notes after them."], "whole_molecule": {"held_by": "no bond or hydrogen bond, going by distances", "shortest_distances_Å": {"its H to the face's O": 2.88}, "bader_charge_of_the_bound_molecule_e": 0.01, "binding_energy_eV": {"r²SCAN+rVV10": -0.09, "rev-vdW-DF2": -0.1, "optB88-vdW": -0.13, "HSE06-D3(BJ)": -0.13, "spread": "0.04 eV"}, "vibrations": "calculated", "desorption": {"log10_prefactor_per_second_at_250_C": 12.6, "log10_rate_constant_per_second": {"r²SCAN+rVV10": [12.6, 12.6, 12.6], "optB88-vdW": [12.1, 12.2, 12.2], "HSE06-D3(BJ)": [12.1, 12.2, 12.2]}}}, "fastest_reaction_by_r²SCAN+rVV10_at_250_C": {"equation": "Ru(EtCp)* + H₂ → RuH(EtCp)* + H*, with that H on an atom that held the fragment", "doubts": ["Some of these results are doubtful; see the notes after them."], "sort": "scission of its H–H bond across the fragment's bond to the face", "lengths_at_its_top_Å": {"H–H, parting": 0.94, "H–O, forming": 1.34, "Ru–H, forming": 1.76}, "barrier_eV": {"r²SCAN+rVV10": 0.73, "rev-vdW-DF2": 0.72, "optB88-vdW": 0.81, "HSE06-D3(BJ)": 0.68, "spread": "0.13 eV (18%)"}, "reaction_energy_eV": {"r²SCAN+rVV10": -0.39, "rev-vdW-DF2": -0.1, "optB88-vdW": -0.07, "HSE06-D3(BJ)": -0.73, "spread": "0.66 eV (169%)"}, "vibrations": "calculated and estimated", "log10_prefactor_per_second_at_250_C": 10.1, "notes_on_the_results": {"doubts": ["A constrained structure stands in for its transition state, so its rate is rough. By r²SCAN+rVV10 at 250 °C its product mostly falls back, so its rate rests on the assumed further step, and would be higher if that is quicker."]}}, "log10_rate_of_the_fastest_reaction_per_site_per_second": {"r²SCAN+rVV10": [-6.8, -7.3, -7.6], "rev-vdW-DF2": [-10.3, -10.1, -10.0], "optB88-vdW": [-10.7, -10.4, -10.2], "HSE06-D3(BJ)": [-3.5, -4.1, -4.9], "spread": [7.2, 6.3, 5.3]}, "other_reactions": [{"equation": "Ru(EtCp)* + H₂ → RuH* + EtCpH", "doubts": ["Some of these results are doubtful; see the notes after them."], "notes_on_the_results": {"doubts": ["Its top is a constrained structure, and no saddle."]}}], "notes_on_the_results": {"doubts": ["D3's coefficients for Mo switch near these structures, by a step of about 0.17 eV for each such atom, so HSE06-D3(BJ)'s values are less sure."]}}}, "comparison": {"about": "These are calculated steps on ideal slabs, and no forecast of whether or where a film grows, even where the methods agree. A rule that we built on such steps called 22 of 50 published cases of selective deposition rightly (44%), where always saying “no selectivity” gets 25. What follows comes from the same states as the rates above. The precursor's uptake is how often an empty site gains it for at least a second. Where the bound molecule stays that long, every collision is assumed to count, less any that a calculated saddle before that state turns back. Otherwise it's the collisions times the chance of its likeliest reaction that leaves its central atom there. It has a range where a product can fall back or carry that atom off, or where the whole molecule, if it ignored its neighbours, would fill most sites but leaves within a second, as the further step that uses that state up takes a second or no time. Where r²SCAN+rVV10 has a by-product leave within that second, its calculated exit is the further step, and gives no range.", "log10_of_the_precursor's_uptake_on_oxidised Mo_over_that_on_SiO₂": {"r²SCAN+rVV10": ["0.0 to 5.6", 4.6, 3.9], "rev-vdW-DF2": ["0.0 to 5.9", 4.8, 4.0], "optB88-vdW": [0.0, "0.0 to 1.6", 1.5], "HSE06-D3(BJ)": ["-0.2 to 4.8", "-3.3 to 4.2", "0.0 to 3.8"], "spread": [5.9, 8.1, 4.0]}, "at_250_C": "By r²SCAN+rVV10, on oxidised Mo the precursor is taken up by reacting (O–H* + Ru(EtCp)(NC₄H₄) → O–Ru(EtCp)* + pyrrole), at very roughly 10^4 s⁻¹. On oxidised Mo the top is no saddle, so the rate is rough. On SiO₂ the precursor is taken up by reacting (O–H* + Ru(EtCp)(NC₄H₄) → O–Ru(EtCp)* + pyrrole), at about 10^0 s⁻¹. On SiO₂ part of that reaction's way has no calculated top, so the rate may be too high. On SiO₂ that reaction may have an easier way than the one that is given, so the rate may be too low. Its calculated uptake is at least tenfold faster on oxidised Mo by r²SCAN+rVV10 and rev-vdW-DF2, but left undecided between the two by optB88-vdW and HSE06-D3(BJ). It's over 1 s⁻¹ on both by optB88-vdW and HSE06-D3(BJ)."}}